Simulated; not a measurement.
{"formula": "Ba2CaF8", "space_group": "Cm", "property": "refractive index and optical absorption", "method": {"name": "r²SCAN by independent particles, moved to HSE06's gap, without excitons, local fields, phonons or spin–orbit coupling", "program": "dft", "known_error": "We have no test on magnets, and in our tests on 54 other crystals with direct gaps over 1.2 eV, it missed the refractive index measured below the gap by 3% on average."}, "notes": ["The onsets share the error of HSE06's gap. We have no test on such magnets, and in our tests on 44 magnetic insulators of 3d metals HSE06 missed the measured gap by 0.7 eV on average.", "Coordinates of k are in the reciprocal axes of the conventional cell.", "The remaining notes are on the crystal's structure and ground state.", "Where the moments lie on non-metals, the gap in r²SCAN can be far narrower than a hybrid functional's.", "r²SCAN can choose the wrong magnetic order, or give one to a crystal that really has none."], "caution": "Some of these results are doubtful; see the notes after them.", "structure": {"cell": {"a": 6.975, "b": 13.117, "c": 4.32, "beta": 121.5}, "sites": [["Ba", "4b", 0, 0.1659, 0], ["Ca", "2a", 0.449, 0, 0.8717], ["F", "2a", 0.2687, 0, 0.2197], ["F", "2a", 0.7816, 0, 0.9112], ["F", "4b", 0.012, 0.3215, 0.4846], ["F", "4b", 0.1953, 0.3589, 0.2685], ["F", "4b", 0.2399, 0.1449, 0.7045]], "relaxed_in": "r²SCAN", "starting_structure": "a calculated one from the Alexandria database"}, "values": {"refractive_index_at_long_wavelengths": 1.67, "electronic_permittivity": 2.82, "refractive_index_at_589_nm": 1.74, "refractive_index_at_589_nm_by_polarisation": {"at 56° from c": 1.51, "along b": 1.59, "at 25° from a": 2.13}, "birefringence_at_long_wavelengths": 0.457, "birefringence_at_589_nm": 0.617, "abbe_number": 9.5, "onset_of_direct_absorption_at_1_per_μm_eV": 3.13, "onset_above_band_gap_eV": 0.1, "onset_of_direct_absorption_at_10_per_μm_eV": 3.46, "direct_absorption_at_589_nm_per_μm": 0, "efficiency_of_an_ideal_solar_cell_0.5_μm_thick_by_direct_absorption_percent": 3.2}, "ground_state": {"method": "r²SCAN", "program": "dft", "energy_above_hull_meV_per_atom": 51, "magnetic_order": "ferromagnetic", "kind_of_order_is_decided_in_this_method": false}, "notes_on_the_results": {"notes": ["Every transition is moved up by 1.75 eV, which makes the least direct gap 3.09 eV, as in HSE06. The band gap in HSE06 is 3.03 eV, and without phonons nothing is absorbed between the two.", "The transition across r²SCAN's least direct gap, at a point near k = (0.42, 0, −0.2), is weak: its Kane energy 2|p|²/m is 0.02 eV, as a mean over polarisations. No transition at that point up to 3.0 eV higher has a mean Kane energy of 1 eV.", "Some polarisation reaches 1 per μm at 3.10 eV, and at 3.29 eV all of them do, a spread of 0.19 eV. The first polarisation lies along b and the last at 59° from c, 90° apart.", "Up to 10 eV, the mean ε₂, smoothed by 0.1 eV, has peaks of 4.6 at 3.7 eV and 1.9 at 5.4 eV.", "The mean indices, the absorption, its onsets and the efficiency are from n and k averaged over the three principal polarisations, whose permittivities are the eigenvalues of the complex tensor. The electronic permittivity is the mean of those eigenvalues in the static limit, and so needn't be the mean index squared.", "Sunlight (AM1.5G) offers 1.7 mA/cm² above the band gap of 3.03 eV, of which a film 500 nm thick on a mirror, with no reflection at its front, absorbs 1.3 by direct transitions. With only the radiative loss of a perfect absorber with that gap, a film's efficiency would be 3.2%. That is as uncertain as the absorption near the edge.", "At photon energies where a polarisation has a negative ε₁ and an ε₂ under 0.05, it reflects light and hardly absorbs it, so its k counts as zero in the absorption, the onsets and the efficiency.", "The shift exceeds the gap that it corrects, so the strength of the absorption near the edge is uncertain. Where that absorption is strong, the index is uncertain too, even at long wavelengths. In a magnet one shift for all transitions is crude, and those within an ion's own shell, which colour many such crystals, are missing.", "The remaining notes are on the crystal's structure and ground state.", "The magnetic order is undecided, since the lowest states are too close to rank with confidence."]}, "run_times": {"this_property": ["HSE06 single point with band energies (11 atoms, 45 k-points, bands at 8 k-points, spin-polarised): 30 s on 16 vCPUs (AMD EPYC).", "r²SCAN single point with independent-particle optics (11 atoms, 240 k-points, 120-point k-mesh for the optics, 95 bands, k·p interpolation between the k-points, spin-polarised): 45 s on 16 vCPUs (AMD EPYC).", "r²SCAN single point with independent-particle optics (11 atoms, 240 k-points, 1 k-point for the optics, 30 empty bands, spin-polarised): 30 s on 16 vCPUs (AMD EPYC).", "Together these used 28 vCPU-minutes."]}}